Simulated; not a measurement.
{"material": "amorphous Si₃₄Ge₈Se₅₈", "family": "selector and phase-change alloys", "design": {"base": "Se", "second": "Si", "second_percent": 34, "third": "Ge", "third_percent": 8, "fourth": null, "fourth_percent": 0}, "nominal_atomic_percent": {"Ge": 8.0, "Se": 58.0, "Si": 34.0}, "method": "A learned potential (a NEP) cooled 6 melts of about 100 atoms (starting temperature 1200 K) at 0.7 K/ps, under 0.3 GPa, and another, PET-MAD, annealed them. r²SCAN+rVV10 then relaxed each glass's atoms and volume at 0 K. The melts were cooled under a load, which was chosen to bring six trial glasses near their measured densities. So fast a quench leaves more disorder than a real glass has, and the composition may really crystallise or unmix. VASP then calculated the cells in r²SCAN+rVV10 at one k-point, without spin. A cell counts as relaxed if no force is over 0.15 eV/Å. A learned potential proposes how the ions follow a strain or a field, and directions in which it slides are pinned. That can leave one cell's modulus a fifth too high. The moduli are Voigt's averages, an upper bound. Neighbours are counted within 0.4 Å of the sum of their covalent radii but not across four-membered rings, and their means are over the atoms. The mean bond length averages each kind of bond's median. The formation energy is from the elements' crystals and molecules, whose runs had their own cutoff and k-meshes, with no correction. The electrons' responses are plain r²SCAN's. The spectrum is of independent electrons on a finer mesh, with the empty bands raised by HSE06's shift. Tauc's line is fitted where α is 100,000 to 400,000 per cm. The index is at 1550 nm, from that spectrum alone. The index leaves out the defects' absorption, below the Tauc gap or under 0.25 eV in r²SCAN. A nearly gapless cell's index can be a fifth from the others'.", "check_against_measurements": {"summary": "Against measurements on chalcogenide films and glasses, this method's mean error, and its root-mean-square error in a change, were: density 3% low and 4% (32 cases, and 1 with no value); Young's modulus 14% low and 20% (32 cases); index 7% high and 11% (18 cases); dielectric constant κ 4% high and 24% (8 cases, and 2 with no value); Tauc gap 22% low and 29% (27 cases). Over amorphous materials of all sorts, they were 1% high and 2% for 50 bond lengths, and 1% high and 13% for 53 coordination numbers. Between like materials the Tauc gap did no better than predicting no change. There were too few cases to judge dielectric constant κ. No formation energy or thermal conductivity was compared.", "properties": {"density": {"bar": "met", "least_change_taken_as_resolved": "10%"}, "Young's modulus": {"bar": "missed, with an error in a change of 20%, against a bar of 13% and 44% for predicting no change", "least_change_taken_as_resolved": "22%"}, "refractive index": {"bar": "missed, with an error in a change of 11%, against a bar of 3.5% and 22% for predicting no change", "least_change_taken_as_resolved": "13%"}, "mean bond length": {"bar": "missed, with an error in a change of 2.7% among films, against a bar of 2% and 22% for predicting no change", "least_change_taken_as_resolved": "4%"}, "mean coordination number": {"bar": "missed, with an error in a change of 13% (15% among films), against a bar of 10% and 69% for predicting no change", "least_change_taken_as_resolved": "17%"}}, "failed": {"Tauc gap, between like materials": "an error in a change of 29%, against a bar of 9% and 24% for predicting no change"}}, "remarks": ["Tauc's line is fitted to the cells' mean r²SCAN spectrum of independent electrons, raised by that much, where α is 100,000 to 400,000 cm⁻¹."], "density_g_per_cm3": {"mean": 3.523, "standard_error": 0.026, "cells": 6}, "youngs_modulus_gpa": {"mean": 21.126, "standard_error": 0.326, "cells": 6}, "refractive_index": {"mean": 2.377, "standard_error": 0.014, "cells": 4}, "static_dielectric_constant": {"mean": 7.876, "standard_error": 0.033, "cells": 4}, "tauc_gap_ev": {"mean": 2.13, "standard_error": 0.047, "cells": 4}, "mean_coordination": {"mean": 2.807, "standard_error": 0.008, "cells": 6}, "mean_bond_length_angstrom": {"mean": 2.338, "standard_error": 0.003, "cells": 6}, "formation_energy_ev_per_atom": {"mean": -0.303, "standard_error": 0.005, "cells": 6}, "reuss_lower_bound_on_youngs_modulus_gpa": 17.949, "neighbours": {"Ge": {"Ge": {"number": 0.125, "median_distance_angstrom": 2.572}, "Se": {"number": 2.438, "median_distance_angstrom": 2.535}, "Si": {"number": 0.458, "median_distance_angstrom": 2.432}}, "Se": {"Ge": {"number": 0.336, "median_distance_angstrom": 2.535}, "Si": {"number": 1.744, "median_distance_angstrom": 2.293}}, "Si": {"Ge": {"number": 0.108, "median_distance_angstrom": 2.432}, "Se": {"number": 2.975, "median_distance_angstrom": 2.293}, "Si": {"number": 0.912, "median_distance_angstrom": 2.358}}}, "spectrum": {"note": "Near and below the gap it includes the defect states that so fast a quench leaves.", "photon_energy_ev": [1.1, 1.6, 2.1, 2.6, 3.1, 3.6, 4.1, 4.6, 5.1], "epsilon_2": [0.002, 0.254, 0.323, 1.003, 2.228, 3.732, 5.282, 6.371, 7.295]}, "notes_on_the_results": {"remarks": ["HSE06's highest filled and lowest empty levels at Γ, which may be a defect's, lie 1.28, 1.59, 1.13, 2.13 eV apart in the cells. It puts the six levels on each side of the gap 0.50 eV further apart, on average, than r²SCAN does.", "The cells' own indices are 2.417, 2.370, 2.365, 2.355, and those cells' mean density is 3.504 g/cm³."]}, "run_times": ["melt and quench on a learned NEP in LAMMPS, and an anneal on PET-MAD-S 1.6, 6 runs (100 atoms): 715 to 956 s each on 4 vCPUs (AMD EPYC, Intel Xeon).", "r²SCAN+rVV10 relaxation in VASP, 6 runs (100 atoms): 262 to 1,156 s each on 16 vCPUs (AMD EPYC, Intel Xeon).", "r²SCAN response to a field in VASP, 4 runs (100 atoms): 815 to 1,867 s each on 16 vCPUs (AMD EPYC, Intel Xeon).", "r²SCAN+rVV10 force constants in VASP, 4 runs (100 atoms): 416 to 834 s each on 16 vCPUs (AMD EPYC, Intel Xeon).", "r²SCAN+rVV10 elastic constants in VASP, 6 runs (100 atoms): 654 to 1,054 s each on 16 vCPUs (AMD EPYC, Intel Xeon).", "HSE06 levels in VASP, 4 runs (100 atoms): 134 to 225 s each on 16 vCPUs (AMD EPYC, Intel Xeon).", "r²SCAN optical spectrum in VASP, 4 runs (100 atoms): 336 to 413 s each on 16 vCPUs (Intel Xeon)."]}